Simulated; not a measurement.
{"formula": "C9H21P", "space_group": "P-1", "property": "point defect", "of": {"defect": "H vacancy", "site": ["H", "2i", 0.2057, 0.4498, 0.4879]}, "method": {"name": "HSE06 supercell at one k-point, with the atoms held where r²SCAN+rVV10 left them after a search in PBEsol, and corrected for its size", "program": "VASP 6.6.1, with our DFT code for the band gap and the permittivities, and pydefect 0.10.1 for the correction"}, "notes": ["The remaining notes are on the crystal's structure and ground state.", "In a crystal of molecules, the gap in r²SCAN+rVV10 was typically 35 to 45% narrower than by G₀W₀ in our tests."], "caution": "Some of these results are doubtful; see the notes after them.", "values": {"host_band_gap_eV": 5.62, "stable_charges": [1, 0, -1], "transition_levels": [{"charges": "+1/0", "above_valence_band_eV": 0.82, "below_conduction_band_eV": 4.8}, {"charges": "0/-1", "above_valence_band_eV": 3.95, "below_conduction_band_eV": 1.67}]}, "structure": {"cell": {"a": 5.468, "b": 7.825, "c": 11.693, "alpha": 95.89, "beta": 94.71, "gamma": 93.36}, "sites": [["C", "2i", 0.0079, 0.0949, 0.2414], ["C", "2i", 0.0288, 0.5384, 0.7519], ["C", "2i", 0.2216, 0.3258, 0.4367], ["C", "2i", 0.2255, 0.3823, 0.9109], ["C", "2i", 0.2385, 0.5419, 0.8469], ["C", "2i", 0.2491, 0.1015, 0.1844], ["C", "2i", 0.2559, 0.1855, 0.517], ["C", "2i", 0.2821, 0.9336, 0.1106], ["C", "2i", 0.4727, 0.2291, 0.6078], ["H", "2i", -0.0003, -0.0153, 0.2921], ["H", "2i", 0.0269, 0.4191, 0.6936], ["H", "2i", 0.0557, 0.3728, 0.9535], ["H", "2i", 0.0864, 0.1637, 0.559], ["H", "2i", 0.1484, 0.9298, 0.8245], ["H", "2i", 0.1494, 0.4636, 0.2112], ["H", "2i", 0.1392, 0.9101, 0.0386], ["H", "2i", 0.2057, 0.4498, 0.4879], ["H", "2i", 0.2356, 0.6579, 0.9078], ["H", "2i", 0.228, 0.2658, 0.8509], ["H", "2i", 0.2549, 0.2079, 0.1305], ["H", "2i", 0.2826, 0.0634, 0.4665], ["H", "2i", 0.2698, 0.8238, 0.161], ["H", "2i", 0.3798, 0.3826, 0.9764], ["H", "2i", 0.3843, 0.3419, 0.389], ["H", "2i", 0.4041, 0.129, 0.2505], ["H", "2i", 0.4146, 0.5532, 0.8088], ["H", "2i", 0.3564, 0.7546, 0.4335], ["H", "2i", 0.4604, 0.9352, 0.0749], ["H", "2i", 0.4501, 0.3495, 0.661], ["H", "2i", 0.4913, 0.1272, 0.6645], ["P", "2i", 0.0636, 0.7163, 0.6607]], "relaxed_in": "r²SCAN+rVV10", "starting_structure": "a measured one from the Crystallography Open Database"}, "ground_state": {"method": "r²SCAN+rVV10", "program": "our DFT code", "energy_above_hull_meV_per_atom": 45, "magnetic_order": "none"}, "notes_on_the_results": {"notes": ["Charges from +3 to −1 were calculated, in a supercell of 124 atoms whose images lie 9.3 Å apart. There, at one mean-value k-point, away from Γ, VASP relaxed eleven defect structures with PBEsol, and then, with r²SCAN+rVV10, the best at each charge that the defect held. A relaxation stops, often at its first step in the second functional, once it is predicted to gain under 4 meV more in the first or 8 meV in the second, and that gain is counted. One that runs out of steps may have up to 50 meV left. The size correction (after Kumagai and Oba) uses a static permittivity of 2.5 to 2.7 by axis. Of two sites it is on the one that is lowest at a charge of +1, by 1.43 eV in PBEsol. Its other charges were started only there, and on another site its levels may differ. Of the 21 sites that H has, only three were calculated.", "VASP then ran HSE06 on three of the defect's structures and on the perfect cell, with the atoms held. Those are the states that were stable in r²SCAN or might become so, and the hybrid hasn't tested any other charge. The valence-band top is the perfect cell's highest level, moved by r²SCAN's step from its k-point to the true top, and the gap of 5.6 eV is HSE06's by our DFT code.", "As the Fermi level rises through the gap, the defect's charge goes from +1 to 0, then −1. (+1/0) lies 0.82 eV above the valence-band top and 4.80 eV below the conduction-band bottom. (0/−1) lies 3.95 eV above the valence-band top and 1.67 eV below the conduction-band bottom.", "Counting from the valence-band top, the study from r²SCAN+rVV10's energies, in the same gap, has (+1/0) at 0.73 eV; (0/−1) at 3.89 eV.", "At a charge of +1, one H atom nearby moves 1.8 Å, into the empty site (so that the vacancy is then on that atom's site), and then has 1 C at 1.10 Å. At a charge of 0, with one unpaired electron and 71% of the atoms' spin on one C, one H atom nearby moves 1.5 Å, into the empty site (so that the vacancy is then on that atom's site), and then has 1 C at 1.09 Å. At a charge of −1, its nearest C (at first 1.10 Å away) moves about 0.1 Å outwards.", "At a charge of +1, HSE06 leaves a force of 1.0 eV/Å, net of any in the perfect cell, on an atom, so that state might gain up to some tenths of an eV by relaxing.", "It didn't settle on every site, so a lower one may have been missed.", "At a charge of +1 and 0 the vacancy has moved from the site that is named to a neighbouring one, which may be of another kind. Only the nearest neighbours are listed, so longer bonds may be left out.", "HSE06 often makes so wide a gap too narrow, by a few tenths of an eV or, in the widest, by over 2 eV, so levels may lie further from one edge or both than is given, and one just inside the true gap may be missed.", "The remaining notes are on the crystal's structure and ground state.", "Its volume ends 7% smaller than in the measured structure from which it began. The calculation leaves out thermal and zero-point expansion."], "on_the_method": {"known_error": "This sort of defect wasn't checked systematically, but donors' levels deeper than 0.1 eV were 0.3 eV from measured ones on average, and anion vacancies' 0.5 eV."}}, "run_times": {"this_property": ["Our DFT code, r²SCAN single point, 2 runs (62 atoms): 4 s (20 k-points) and 12 s (80 k-points) on 16 vCPUs (AMD EPYC).", "Our DFT code, r²SCAN single point with band energies, 4 runs (62 atoms): from 7 s (50 k-points, bands at 4 k-points) to 16 s (20 k-points, bands at 107 k-points) on 16 vCPUs (AMD EPYC), summing to 45 s.", "Our DFT code, HSE06 single point with band energies (62 atoms, 12 k-points, bands at 3 k-points): 3.7 min on 16 vCPUs (Intel Xeon).", "Our DFT code, r²SCAN DFPT Γ-point phonons, permittivity and Born charges with their ground state (62 atoms, 20 k-points, further k-points of its own for the field's response): 2.5 min on 16 vCPUs (Intel Xeon).", "pydefect, finite-size charge corrections, 12 runs: 2 to 3 s each on 4 vCPUs (AMD EPYC), summing to 31 s.", "Its runs, timed or not, include those on the perfect crystal, and the semilocal search for the defect's structures."]}}